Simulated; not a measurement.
{"what": "Modifying a surface, as before an etch: added H, on bare Ir(100)", "coverage": "1 H atom in the cell, which is 0.9 per nm², or 1/16 for each (1×1) cell of the unreconstructed face", "series": "The coverage changes, through 1, 4, 8, 12, 16, 24 and 32 in the cell.", "method": "Plane-wave PAW DFT in our DFT code, with a smooth cutoff centred on 570 eV, a Γ-centred 3×3 mesh, a dipole correction, and Gaussian smearing of 0.2 eV, extrapolated to zero. Slabs and gases were relaxed in r²SCAN+rVV10. RPBE and rev-vdW-DF2 are single points on the r²SCAN+rVV10 structures and lattice, and of those only rev-vdW-DF2 has dispersion. The cell keeps the untreated lattice, so a modified layer can be strained. Energies have no zero-point, thermal or spin–orbit terms, and none is a barrier. Each slab's energy had a search for lower electronic states, spin-polarised ones included. Each gas is the lowest of a few shapes, in each functional's own lowest spin, which needn't be the measured ground state.", "starting_surface": "Ir₈₀, over 117.6 Å². The slab was cut from the bulk crystal, with 5 atomic layers. The lowest 2 are held at the bulk's places. It lacks any reconstruction that needs a larger cell or another number of atoms, which the real clean face can have.", "search": "Basin hopping with short anneals, on the learned potentials PET-MAD-XS and PET-MAD-S (1.6), which have no spin, tried 6,159 structures, with the added atoms on the surface, in its bonds and beneath it. The lowest structures with other added elements were also tried here, first on a learned potential. The surface's own atoms could move, but none was added or lost. A structure didn't count if a molecule had come off (but for a hydride that hydrogen bonds hold), if two like added atoms had bonded, if one lay among the held atoms, or if it stood over 6 Å above the starting top. DFT calculated 11 of them and relaxed 3, with PET-MAD-S choosing the optimiser's steps. DFT ranked them without spin, apart from the few that had a search for lower states. The lowest in this cell needn't be the real surface's form, nor one that it can reach.", "known_errors": "This kind's check against measurements passed for structures, and missed for energies and levels. In r²SCAN+rVV10, 25 bond lengths of adatoms on metals, Si and Ge were off by a mean 1.3% (0.03 Å), and the commonest site was right in all 30 layers, though for I on Ni(100) the lowest structure was a rebuilt one, and not the measured overlayer. It overbound H, O, Cl and I on metals by a mean 12% of the bond to the free atom (0.41 eV in 14 cases, against a mark of 8%), and by 28% in the four with a halogen. On those 14, rev-vdW-DF2 erred by 12% and RPBE by 5%. They take the lowest calculated coverage, which can be below the measured one. In r²SCAN+rVV10, eight changes of a work function, ionisation energy or electron affinity were off by a mean 38% (0.51 eV, against a mark of 25%), and 11 of 12 measured signs were right. The largest error was 87% (2.6 eV), for O on diamond, where the search found a rebuilt layer that the real surface needn't have. Against nine measured enthalpies of reactions among main-group gases, the bare electronic energies were off by a mean 2% (0.16 eV) in r²SCAN+rVV10, 8% in RPBE, 5% in rev-vdW-DF2 and 2% in HSE06. Against four of tungsten's fluorides, which also lack spin–orbit coupling, r²SCAN+rVV10 overbound by a mean 7% (0.9 eV). Removal energies haven't been checked against measurements, and aren't etch rates. They can jump by several eV between coverages, with how well the hole heals. Of about 1,600 whose remaining atoms another calculation also reached, a fifth were over 10% lower with the rest in its lowest known form. RPBE's removal energies can be far below the others'. In one test each on Si, TiN and HfO₂, relaxing the slabs in RPBE at its own volume raised them by 1, 5 and 19% (up to 0.65 eV), which closed under a fifth of that difference. A second search, twice as hard and from another seed, ended over 0.05 eV a cell above or below the first in 3 of 78 plain overlayers, and in 33 of 76 rebuilt layers. Those 33 differed by a median 3% of the mean reaction energy (0.04 eV), and four by over 10%. On the same structures and one k-point, VASP differed from our DFT code by a mean 0.7% in both 173 reaction energies (0.01 eV) and 100 removal energies (0.03 eV).", "lowest_structure_in_r²SCAN+rVV10": "The added atoms lie on the surface, and break none of its back bonds.", "reaction_energies_eV (negative is downhill)": [{"reaction": "1/2 H₂(g) → H(surface)", "mean_from_the_starting_surface": {"r²SCAN+rVV10": -0.78, "RPBE": -0.5, "rev-vdW-DF2": -0.63}, "methods_on_its_sign": "they agree"}, {"reaction": "H(g) → H(surface)", "mean_from_the_starting_surface": {"r²SCAN+rVV10": -3.12, "RPBE": -2.79, "rev-vdW-DF2": -3.06}, "methods_on_its_sign": "they agree"}], "taking_off_an_atom": {"about": "The energy to take one atom of the surface into the gas, alone or with ligands from within 5 Å. PET-MAD-S ranked up to 12 unlike atoms that have enough within that reach, mostly with only their own and the nearest others, and DFT relaxed what the easiest of those left behind. That had no further search, so each value is an upper bound on its reaction's energy in this cell. A lone atom was taken from a modified site. Bonds and moves are net changes, since a like atom can drop into the hole. Only these products were tried.", "from_this_surface": [{"leaves_as": "Ir(g)", "its_unpaired_electrons_in_r²SCAN+rVV10": 3, "energy_eV": {"r²SCAN+rVV10": 8.42, "RPBE": 7.16, "rev-vdW-DF2": 8.52}, "methods_on_the_sign": "they agree", "bonds_cut": {"Ir–Ir": 8, "Ir–H": 1}, "atoms_tried": 1, "largest_move_of_the_rest_Å": 1.7}], "from_the_starting_surface": [{"leaves_as": "Ir(g)", "its_unpaired_electrons_in_r²SCAN+rVV10": 3, "energy_eV": {"r²SCAN+rVV10": 8.32, "RPBE": 7.08, "rev-vdW-DF2": 8.44}, "methods_on_the_sign": "they agree", "bonds_cut": {"Ir–Ir": 8}, "atoms_tried": 1, "largest_move_of_the_rest_Å": 0.06}]}, "the_modified_layer": {"about": "All in r²SCAN+rVV10, as means over each group. For the surface's own atoms, two numbers are the values before and after the modification. Bonds are judged by distance. A back bond joins two of the starting surface's atoms, other than H and terminal groups, and counts as broken once it's 25% longer or another atom has gone into it. ICOHP (more negative for a stronger covalent bond, and not a bond energy) and the bond order ICOBI come from our DFT code's own, still provisional projection, and compare only between bonds of the same elements. Bader's charges are left out where their basins are in doubt. Löwdin's depend on the projection, and show only trends.", "added_atoms": [{"atoms": "1 H, bonded to 2 Ir", "height_over_those_Å": 1.17, "Bader_charge_e": -0.15, "Löwdin_charge_e": -0.15, "H–Ir": {"length_Å": 1.792, "ICOHP_eV": -2.23, "ICOBI": 0.33}}], "lowest_and_highest_added_atom_over_the_starting_top_Å": [1.19, 1.19], "mean_distance_to_the_nearest_like_added_atom_Å": {"H": 10.84}, "the_surface's_atoms": [{"atoms": "2 Ir, bonded to 1 H of the added atoms", "rise_Å": 0.02, "Bader_charge_e": [-0.06, 0.01], "change_of_Löwdin_charge_e": 0.06, "back_bonds_an_atom": {"before": 8.0, "kept": 8.0}, "kept_back_bonds": {"to": "Ir", "length_Å": [2.673, 2.686], "ICOHP_eV": [-1.62, -1.52], "ICOBI": [0.297, 0.269]}}], "broken_back_bonds_in_the_cell": 0}, "levels_eV": {"work_function_before_and_after": {"r²SCAN+rVV10": [5.73, 5.73], "RPBE": [5.4, 5.4], "rev-vdW-DF2": [5.8, 5.8]}, "its_change": {"r²SCAN+rVV10": 0.0, "RPBE": 0.0, "rev-vdW-DF2": -0.01}}, "other_structures": {"others_that_r²SCAN+rVV10_relaxed_to_within_0.01_to_0.2_eV_a_cell": 1, "some_with_other_sites_or_bonds (which needn't be the next lowest)": [{"r²SCAN+rVV10_energy_above_this_one_eV_a_cell": 0.08, "added_atoms": "1 H bonded to 1 Ir. Broken bonds of the surface's own: 0."}, {"r²SCAN+rVV10_energy_above_this_one_eV_a_cell": 0.45, "added_atoms": "1 H bonded to 2 Ir. Broken bonds of the surface's own: 8. New ones: 8."}]}, "structure": {"about": "Relaxed in r²SCAN+rVV10, in Cartesian Å, and without its 32 deepest atoms.", "cell": [[10.844, 0.0, 0.0], [0.0, 10.844, 0.0], [0.0, 0.0, 27.0]], "added": ["H 2.71 6.78 10.77"], "others": ["Ir 1.35 6.78 9.61", "Ir 4.07 6.78 9.61", "Ir 6.79 6.78 9.59", "Ir 9.48 6.78 9.59", "Ir 6.78 9.49 9.58", "Ir 6.78 4.07 9.58", "Ir 9.49 9.49 9.58", "Ir 9.49 4.07 9.58", "Ir 4.07 9.51 9.58", "Ir 4.07 4.05 9.58", "Ir 1.35 9.51 9.58", "Ir 1.35 4.05 9.58", "Ir 6.78 1.36 9.58", "Ir 9.49 1.36 9.58", "Ir 1.35 1.36 9.58", "Ir 4.07 1.36 9.58", "Ir 5.42 5.42 7.78", "Ir 5.42 8.13 7.78", "Ir 0.00 5.42 7.78", "Ir 0.00 8.13 7.78", "Ir 2.71 5.42 7.78", "Ir 2.71 8.14 7.78", "Ir 8.13 5.42 7.78", "Ir 8.13 8.13 7.78", "Ir 8.13 10.84 7.78", "Ir 8.13 2.71 7.78", "Ir 5.42 10.84 7.77", "Ir 5.42 2.71 7.77", "Ir 10.84 10.84 7.77", "Ir 10.84 2.71 7.77", "Ir 2.71 0.00 7.77", "Ir 2.71 2.71 7.77", "Ir 4.07 6.78 5.83", "Ir 1.36 6.78 5.83", "Ir 9.49 1.36 5.83", "Ir 6.78 1.36 5.83", "Ir 6.78 6.78 5.83", "Ir 9.49 6.78 5.83", "Ir 4.07 4.07 5.83", "Ir 4.07 9.49 5.83", "Ir 1.36 4.07 5.83", "Ir 1.36 9.49 5.83", "Ir 4.07 1.36 5.83", "Ir 1.35 1.36 5.83", "Ir 6.78 4.07 5.83", "Ir 6.78 9.49 5.83", "Ir 9.49 4.07 5.83", "Ir 9.49 9.49 5.83"]}, "run_times": ["r²SCAN+rVV10 relaxation of the starting surface in our DFT code, with other functionals' single points (80 atoms): 6,289 s on 16 vCPUs (Intel Xeon).", "r²SCAN+rVV10 relaxations of a gas in our DFT code, with other functionals' single points, 3 runs (1 to 2 atoms): 29 to 1,211 s each on 8 vCPUs (AMD EPYC).", "relaxations with the treatment undone, on the learned potential PET-MAD-S (1.6): 18 s on 32 vCPUs (AMD EPYC 9755).", "r²SCAN+rVV10 relaxations of the surfaces that products leave behind, in our DFT code, with other functionals' single points, 2 runs (79 to 80 atoms): 1,375 to 4,068 s each on 32 vCPUs (Intel Xeon).", "basin hopping on the learned potentials PET-MAD-XS and PET-MAD-S (1.6), 2 runs (81 atoms): 778 to 806 s each on 16 vCPUs (AMD EPYC).", "r²SCAN+rVV10 relaxations of a coverage's candidates in our DFT code, with other functionals' single points (81 atoms): 4,498 s on 32 vCPUs (Intel Xeon).", "relaxations with a learned potential, and not DFT (81 atoms): 1 s on one shared H100."]}